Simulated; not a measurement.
{"subject": "A step of wet etching: the Si–Si bond of SiF₃–SiH₃, attacked in water by HF₂⁻, with 3 further water molecules", "context": "The cluster is a free molecule that stands for one site of silicon, with no lattice to hold it. The etchant is met in buffered and dilute HF. Clusters and etchants are crossed systematically, so this needn't be a workable etch, and one step's rate isn't a film's etch rate.", "cluster_smiles": "F[Si:1](F)(F)[SiH3:2]", "etchant_smiles": "[F-:3].F", "numbered_atoms": "1 is the centre, 2 leaves it, and 3 or an atom like it attacks. Protons on N, O, S and halogens are free to move, so the names are of the starting forms.", "total_charge": -1, "method": {"search": "A learned potential (OrbMol-v2), with a correction for the solvent that we fitted to DFT, searched at random for the complexes, intermediates and saddles, with protons passing directly or by way of the other molecules. It kept only paths on which the named etchant breaks the named bond, though a water may bind the centre too, and which leave the cluster's other bonds whole. So an attack by another of the molecules, on another bond or on a capping group may be faster. Most of that search ran on a quicker network that we taught to copy the potential, which then refined the lowest. All structures are closed shells, so no path by way of radicals, or of the solid's own electrons and holes, was searched.", "structures_and_vibrations": "B3LYP-D4 in PySCF, in a C-PCM continuum of water with SMD's radii (but at least 2 Å for metals), then converged the lowest candidates, followed each saddle downhill to both its ends by relaxations in short steps, and gave the vibrations, by differences of its forces. Its basis is def2-SVP on H to F, and def2-TZVP on heavier atoms without the main groups' f functions, with diffuse functions on N, chalcogens and halogens. Every structure, vibration and energy here is from DFT or beyond. ", "energies": "Final energies are single points by PySCF, in the def2-TZVPD basis with density fitting, in SMD's continuum of water at 25 °C, with SMD18's radii for Br and I and at least 2 Å for each metal. Elements past Kr have def2's scalar-relativistic core potentials, and there is no other relativity, no spin–orbit coupling and no counterpoise correction. The second continuum is C-PCM, with 1.2 times the van der Waals radii (1.32 Å for H, and at least 2.4 Å for metals) and no surface tensions. The values in a vacuum are on the same structures. There most ions with two or more negative charges don't bind their last electrons, which only the basis holds in. CCSD(T) is a composite estimate of its basis limit in a vacuum, with ωB97M-V's solvation energy added: Hartree–Fock in quadruple zeta, MP2's correlation extrapolated from triple and quadruple zeta (both by PySCF), and Psi4's DLPNO-CCSD(T) less its local MP2 in triple zeta, with its normal cut-offs, but for a tight one on pairs and looser ones on triples. The bases are jun-cc-pV(n+d)Z for H, B to F and Al to Cl, cc-pwCVnZ for the d block, and aug-cc-pwCVnZ less its highest diffuse shell for the heavier p block, with core potentials from Cu on. The d block's outer cores and the heavier p block's d shells are correlated, and other cores are frozen. On 14 small reactions of ours, the local approximation was 0.014 eV (0.6% of their mean size) from canonical CCSD(T) on average, and at most 0.04 eV (3%), and bound every complex a little too weakly.", "charges_and_bond_orders": "Charges, Wiberg's bond orders (both in intrinsic atomic orbitals) and frontier levels are ωB97M-V's in SMD. Atoms are numbered by their lines in that point's own structure, and angles are in degrees.", "free_energies": "A free energy adds to each method's energy the zero-point and thermal terms of a rigid rotor and harmonic oscillator, with Grimme's free-rotor entropy for soft modes, at 1 mol/L. Each state is the lowest arrangement that was found for it, with no symmetry number or entropy of conformers, so values are for one bond. Changes of conformer and of hydrogen bonds, the moves of protons away from an intermediate's centre or within the reactants' and products' complexes, and a metal's uptake of water are all taken to be fast.", "barriers_and_rates": "The barrier is the largest rise in free energy along the path, from the separate reactants, their complex, or any intermediate that is reached before that rise's top. B3LYP-D4, with estimated thermal terms, judges which minima off the path are so reached. But where such a minimum seemed deep enough to raise the barrier, and its way in lay within about 30 kJ/mol of that top, ωB97M-V at 25 °C settles it for all methods. Every method's barrier is along the path that is lowest by ωB97M-V, which needn't be its own lowest. Rates are Eyring's, with no tunnelling or recrossing. The continuum is that of pure water at 25 °C at every temperature, which is a rough stand-in for a hot or concentrated bath, and its own entropy is counted in the energy. Bringing molecules together costs a gas's entropy here, so a barrier from the separate reactants probably grows too fast with temperature, by roughly 15 kJ/mol in 100 K, and these rates give no reliable activation energy."}, "known_errors": "These calculations missed their check against measurements, in every method. On 31 measured rates of molecules in water, ωB97M-V's barriers are 13 kJ/mol (17%) off on average, which is over a hundredfold in rate. It orders 49 of 53 clearly different pairs of molecules' rates rightly, but its differences are about as far off as the measured ones are large. Against 19 etch rates of Si, Ge and their compounds, each taken as one site's barrier, it's 27 kJ/mol (30%) off, and orders only 16 of 21 clear pairs rightly, so it doesn't predict selectivities. Its 22 activation energies are 30 kJ/mol (51%) too low on average. No molecule tested an oxidation, fluoride's attack on Si, or any bond of Si or Ge but Si–O, and nothing tested HfO₂, ZrO₂, a low-k film or any III–V compound but AlN. For Si–Si and Si–H bonds, ωB97M-V's barriers are 4 kJ/mol (5%) off on average against five etch rates of silicon, in baths with no oxidant. In our own tests, three new searches in place of the one, with an earlier and less thorough way of following them up, moved 102 barriers by 4 kJ/mol (6%) on average, 13 of them by over 10, and by at most 26. Converging and vibrating the structures again in a triple-zeta basis on every atom moved 21 smaller cases' barriers by 1.2 kJ/mol (1.4%) on average, and by at most 4. The forces leave out the grid's response. Adding it, on a finer grid, moved 34 structures' free energies by 0.3 kJ/mol on average (0.4% of a typical barrier), and by at most 3.", "separate_reactants": {"about": "The zero of every level is the cluster alone at 1 mol/L, and the etchant together with its waters at 1 mol/L, each in the continuum. The etchant's waters are arranged as in a further search, for forms with fewer hydrogen bonds, whose softer vibrations lower the free energy. ", "cluster": {"centre": "Si2", "centre's_charge": 1.7, "centre's_neighbours": [{"atoms": "Si2–Si5", "group": "SiH₃, which leaves", "length_ang": 2.333, "bond_order": 0.93, "charge": 0.36}, {"atoms": "Si2–F1", "group": "F", "length_ang": 1.603, "bond_order": 0.65, "charge": -0.58, "hydrogen_bonds_accepted": 0, "angle_from_the_leaving_atom": 114}, {"atoms": "Si2–F3", "group": "F", "length_ang": 1.603, "bond_order": 0.65, "charge": -0.58, "hydrogen_bonds_accepted": 0, "angle_from_the_leaving_atom": 114}, {"atoms": "Si2–F4", "group": "F", "length_ang": 1.603, "bond_order": 0.65, "charge": -0.58, "hydrogen_bonds_accepted": 0, "angle_from_the_leaving_atom": 114}], "highest_filled_eV": -11.341, "lowest_empty_eV": 0.839}, "etchant_with_its_waters": {"molecules": "HF₂⁻ + 3 H₂O", "highest_filled_eV": -11.33, "imaginary_modes_counted_as_real_per_cm": ["52i"]}}, "mechanism": "associative: the centre takes a new group, and the bond breaks afterwards", "lowest_path_found": [{"point": "the reactants' complex", "molecules": "Si₂H₃F₃ + HF₂⁻ + 3 H₂O", "free_energy_at_25_C_kJ_per_mol": {"ωB97M-V": 22.7, "PBE0-D3(BJ)": 31.5, "r²SCAN-D4": 21.0, "LC-ωPBE-D3(BJ)": 30.9, "CCSD(T)": 32.6, "ωB97M-V in C-PCM": 22.5}, "energy_without_thermal_terms_by_ωB97M-V_kJ_per_mol": -39.7, "centre": "Si2", "centre's_charge": 1.65, "centre's_neighbours": [{"atoms": "Si2–Si5", "group": "SiH₃, which leaves", "length_ang": 2.318, "bond_order": 0.94, "charge": 0.37}, {"atoms": "Si2–F1", "group": "F", "length_ang": 1.626, "bond_order": 0.6, "charge": -0.6, "hydrogen_bonds_accepted": 0, "angle_from_the_leaving_atom": 109}, {"atoms": "Si2–F3", "group": "F", "length_ang": 1.608, "bond_order": 0.64, "charge": -0.58, "hydrogen_bonds_accepted": 0, "angle_from_the_leaving_atom": 123}, {"atoms": "Si2–F4", "group": "F", "length_ang": 1.615, "bond_order": 0.62, "charge": -0.59, "hydrogen_bonds_accepted": 0, "angle_from_the_leaving_atom": 114}]}, {"point": "saddle 1", "what": "Between the two ends of its descents, Si2–F7 forms.", "unstable_mode_per_cm": "136i", "that_mode_mostly_changes": ["Si2–F7"], "free_energy_at_25_C_kJ_per_mol": {"ωB97M-V": 22.4, "PBE0-D3(BJ)": 31.7, "r²SCAN-D4": 21.8, "LC-ωPBE-D3(BJ)": 30.9, "CCSD(T)": 32.1, "ωB97M-V in C-PCM": 22.8}, "energy_without_thermal_terms_by_ωB97M-V_kJ_per_mol": -42.4, "note": "By ωB97M-V, with the thermal terms, it lies under a neighbouring minimum, and so is no barrier from that side.", "centre": "Si2", "centre's_charge": 1.65, "centre's_neighbours": [{"atoms": "Si2–Si5", "group": "SiH₃, which leaves", "length_ang": 2.32, "bond_order": 0.93, "charge": 0.35}, {"atoms": "Si2–F1", "group": "F", "length_ang": 1.617, "bond_order": 0.62, "charge": -0.59, "hydrogen_bonds_accepted": 0, "angle_from_the_leaving_atom": 117}, {"atoms": "Si2–F3", "group": "F", "length_ang": 1.638, "bond_order": 0.58, "charge": -0.61, "hydrogen_bonds_accepted": 0, "angle_from_the_leaving_atom": 105}, {"atoms": "Si2–F4", "group": "F", "length_ang": 1.612, "bond_order": 0.63, "charge": -0.58, "hydrogen_bonds_accepted": 0, "angle_from_the_leaving_atom": 124}, {"atoms": "Si2–F7", "group": "F", "length_ang": 2.29, "bond_order": 0.17, "charge": -0.6, "hydrogen_bonds_accepted": 2, "angle_from_the_leaving_atom": 76}]}, {"point": "intermediate 1", "what": "an adduct", "molecules": "Si₂H₃F₄⁻ + HF + 3 H₂O", "free_energy_at_25_C_kJ_per_mol": {"ωB97M-V": -5.4, "PBE0-D3(BJ)": -3.0, "r²SCAN-D4": -12.6, "LC-ωPBE-D3(BJ)": 2.8, "CCSD(T)": 3.2, "ωB97M-V in C-PCM": -6.5}, "energy_without_thermal_terms_by_ωB97M-V_kJ_per_mol": -82.1, "centre": "Si2", "centre's_charge": 1.67, "centre's_neighbours": [{"atoms": "Si2–Si5", "group": "SiH₃, which leaves", "length_ang": 2.345, "bond_order": 0.9, "charge": 0.3}, {"atoms": "Si2–F1", "group": "F", "length_ang": 1.699, "bond_order": 0.51, "charge": -0.65, "hydrogen_bonds_accepted": 0, "angle_from_the_leaving_atom": 94}, {"atoms": "Si2–F3", "group": "F", "length_ang": 1.65, "bond_order": 0.58, "charge": -0.59, "hydrogen_bonds_accepted": 1, "angle_from_the_leaving_atom": 124}, {"atoms": "Si2–F4", "group": "F", "length_ang": 1.652, "bond_order": 0.58, "charge": -0.58, "hydrogen_bonds_accepted": 1, "angle_from_the_leaving_atom": 124}, {"atoms": "Si2–F7", "group": "F", "length_ang": 1.746, "bond_order": 0.46, "charge": -0.62, "hydrogen_bonds_accepted": 1, "angle_from_the_leaving_atom": 88}], "imaginary_modes_counted_as_real_per_cm": ["15i"]}, {"point": "saddle 2", "what": "Between the two ends of its descents, Si2–F6 forms and H20 moves from F6 to O8.", "unstable_mode_per_cm": "171i", "that_mode_mostly_changes": ["Si2–F6", "O8–H20", "F6–H20"], "free_energy_at_25_C_kJ_per_mol": {"ωB97M-V": 12.2, "PBE0-D3(BJ)": 20.4, "r²SCAN-D4": 3.8, "LC-ωPBE-D3(BJ)": 22.7, "CCSD(T)": 30.4, "ωB97M-V in C-PCM": 13.7}, "energy_without_thermal_terms_by_ωB97M-V_kJ_per_mol": -66.2, "centre": "Si2", "centre's_charge": 1.68, "centre's_neighbours": [{"atoms": "Si2–Si5", "group": "SiH₃, which leaves", "length_ang": 2.355, "bond_order": 0.87, "charge": 0.26}, {"atoms": "Si2–F1", "group": "F", "length_ang": 1.687, "bond_order": 0.54, "charge": -0.59, "hydrogen_bonds_accepted": 1, "angle_from_the_leaving_atom": 157}, {"atoms": "Si2–F3", "group": "F", "length_ang": 1.662, "bond_order": 0.55, "charge": -0.63, "hydrogen_bonds_accepted": 0, "angle_from_the_leaving_atom": 105}, {"atoms": "Si2–F4", "group": "F", "length_ang": 1.699, "bond_order": 0.51, "charge": -0.65, "hydrogen_bonds_accepted": 0, "angle_from_the_leaving_atom": 92}, {"atoms": "Si2–F6", "group": "F", "length_ang": 2.345, "bond_order": 0.15, "charge": -0.58, "hydrogen_bonds_accepted": 1, "angle_from_the_leaving_atom": 78}, {"atoms": "Si2–F7", "group": "F", "length_ang": 1.736, "bond_order": 0.47, "charge": -0.62, "hydrogen_bonds_accepted": 1, "angle_from_the_leaving_atom": 90}], "other_changing_bonds": [{"atoms": "F6–H20", "length_ang": 1.133, "bond_order": 0.41}, {"atoms": "O8–H20", "length_ang": 1.219, "bond_order": 0.41}]}, {"point": "intermediate 2", "what": "an adduct", "molecules": "Si₂H₃F₅²⁻ + H₃O⁺ + 2 H₂O", "free_energy_at_25_C_kJ_per_mol": {"ωB97M-V": 0.4, "PBE0-D3(BJ)": 9.4, "r²SCAN-D4": -8.5, "LC-ωPBE-D3(BJ)": 11.6, "CCSD(T)": 19.1, "ωB97M-V in C-PCM": 7.4}, "energy_without_thermal_terms_by_ωB97M-V_kJ_per_mol": -86.8, "centre": "Si2", "centre's_charge": 1.71, "centre's_neighbours": [{"atoms": "Si2–Si5", "group": "SiH₃, which leaves", "length_ang": 2.389, "bond_order": 0.81, "charge": 0.18}, {"atoms": "Si2–F1", "group": "F", "length_ang": 1.713, "bond_order": 0.49, "charge": -0.66, "hydrogen_bonds_accepted": 0, "angle_from_the_leaving_atom": 93}, {"atoms": "Si2–F3", "group": "F", "length_ang": 1.756, "bond_order": 0.44, "charge": -0.62, "hydrogen_bonds_accepted": 1, "angle_from_the_leaving_atom": 90}, {"atoms": "Si2–F4", "group": "F", "length_ang": 1.709, "bond_order": 0.49, "charge": -0.66, "hydrogen_bonds_accepted": 0, "angle_from_the_leaving_atom": 95}, {"atoms": "Si2–F6", "group": "F", "length_ang": 1.735, "bond_order": 0.48, "charge": -0.61, "hydrogen_bonds_accepted": 1, "angle_from_the_leaving_atom": 175}, {"atoms": "Si2–F7", "group": "F", "length_ang": 1.795, "bond_order": 0.41, "charge": -0.6, "hydrogen_bonds_accepted": 1, "angle_from_the_leaving_atom": 89}]}, {"point": "saddle 3", "what": "Between the two ends of its descents, Si2–Si5 breaks and H18 moves from O9 to Si5.", "unstable_mode_per_cm": "132i", "that_mode_mostly_changes": ["Si2–Si5"], "free_energy_at_25_C_kJ_per_mol": {"ωB97M-V": 53.0, "PBE0-D3(BJ)": 60.3, "r²SCAN-D4": 39.6, "LC-ωPBE-D3(BJ)": 77.1, "CCSD(T)": 69.9, "ωB97M-V in C-PCM": 57.6}, "energy_without_thermal_terms_by_ωB97M-V_kJ_per_mol": -25.4, "centre": "Si2", "centre's_charge": 2.0, "centre's_neighbours": [{"atoms": "Si2–Si5", "group": "SiH₃, which leaves", "length_ang": 3.161, "bond_order": 0.22, "charge": -0.18}, {"atoms": "Si2–F1", "group": "F", "length_ang": 1.663, "bond_order": 0.55, "charge": -0.61, "hydrogen_bonds_accepted": 0, "angle_from_the_leaving_atom": 71}, {"atoms": "Si2–F3", "group": "F", "length_ang": 1.643, "bond_order": 0.57, "charge": -0.62, "hydrogen_bonds_accepted": 0, "angle_from_the_leaving_atom": 169}, {"atoms": "Si2–F4", "group": "F", "length_ang": 1.677, "bond_order": 0.53, "charge": -0.61, "hydrogen_bonds_accepted": 1, "angle_from_the_leaving_atom": 94}, {"atoms": "Si2–F6", "group": "F", "length_ang": 1.663, "bond_order": 0.56, "charge": -0.62, "hydrogen_bonds_accepted": 0, "angle_from_the_leaving_atom": 80}, {"atoms": "Si2–F7", "group": "F", "length_ang": 1.687, "bond_order": 0.52, "charge": -0.6, "hydrogen_bonds_accepted": 1, "angle_from_the_leaving_atom": 86}], "other_changing_bonds": [{"atoms": "O9–H18", "length_ang": 1.037, "bond_order": 0.65}]}, {"point": "the products' complex", "molecules": "SiH₂OF₅⁻ + SiH₄ + 2 H₂O", "free_energy_at_25_C_kJ_per_mol": {"ωB97M-V": -151.3, "PBE0-D3(BJ)": -120.5, "r²SCAN-D4": -148.9, "LC-ωPBE-D3(BJ)": -130.8, "CCSD(T)": -142.2, "ωB97M-V in C-PCM": -149.8}, "energy_without_thermal_terms_by_ωB97M-V_kJ_per_mol": -231.1, "centre": "Si2", "centre's_charge": 2.01, "centre's_neighbours": [{"atoms": "Si2–Si5", "group": "SiH₄, which leaves", "length_ang": 4.601, "bond_order": 0, "charge": 0.58}, {"atoms": "Si2–F1", "group": "F", "length_ang": 1.687, "bond_order": 0.52, "charge": -0.65, "hydrogen_bonds_accepted": 0}, {"atoms": "Si2–F3", "group": "F", "length_ang": 1.717, "bond_order": 0.48, "charge": -0.61, "hydrogen_bonds_accepted": 1}, {"atoms": "Si2–F4", "group": "F", "length_ang": 1.687, "bond_order": 0.52, "charge": -0.65, "hydrogen_bonds_accepted": 0}, {"atoms": "Si2–F6", "group": "F", "length_ang": 1.677, "bond_order": 0.54, "charge": -0.64, "hydrogen_bonds_accepted": 0}, {"atoms": "Si2–F7", "group": "F", "length_ang": 1.684, "bond_order": 0.52, "charge": -0.65, "hydrogen_bonds_accepted": 0}, {"atoms": "Si2–O8", "group": "OH₂", "length_ang": 1.915, "bond_order": 0.38, "charge": -0.7, "hydrogen_bonds_accepted": 0}], "imaginary_modes_counted_as_real_per_cm": ["18i"]}], "barrier": {"at_25_C_kJ_per_mol": {"ωB97M-V": 58.4, "PBE0-D3(BJ)": 63.3, "r²SCAN-D4": 52.2, "LC-ωPBE-D3(BJ)": 77.1, "CCSD(T)": 69.9, "ωB97M-V in C-PCM": 64.1}, "range_over_the_methods_kJ_per_mol": 24.9, "that_range_as_percent_of_ωB97M-V's_barrier": 43, "by_ωB97M-V_it_runs": "from intermediate 1 to saddle 3", "its_parts_by_ωB97M-V_kJ_per_mol": {"energy_in_a_vacuum": 152.1, "the_continuum": -95.3, "zero_point_energy": -3.1, "thermal_enthalpy": -2.9, "minus_T_times_entropy": 7.7}, "the_same_rise_by_the_structures'_B3LYP-D4_kJ_per_mol": 78.5}, "rates": [{"celsius": 25, "barrier_by_ωB97M-V_kJ_per_mol": 58.4, "log10_of_the_rate_per_second_with_1_mol_per_L_of_etchant": {"ωB97M-V": 2.6, "PBE0-D3(BJ)": 1.7, "r²SCAN-D4": 3.6, "LC-ωPBE-D3(BJ)": -0.7, "CCSD(T)": 0.5, "ωB97M-V in C-PCM": 1.6}, "log10_of_the_dilute_rate_constant_from_the_separate_reactants_by_ωB97M-V_L_per_mol_s": 3.5}, {"celsius": 80, "barrier_by_ωB97M-V_kJ_per_mol": 65.7, "log10_of_the_rate_per_second_with_1_mol_per_L_of_etchant": {"ωB97M-V": 3.2, "PBE0-D3(BJ)": 2.1, "r²SCAN-D4": 5.0, "LC-ωPBE-D3(BJ)": -0.4, "CCSD(T)": 0.6, "ωB97M-V in C-PCM": 2.5}}], "other_minima": [{"point": "intermediate 3", "what": "an adduct", "molecules": "Si₂H₅OF₃ + HF₂⁻ + 2 H₂O", "free_energy_at_25_C_kJ_per_mol": {"ωB97M-V": 22.2, "PBE0-D3(BJ)": 16.0, "r²SCAN-D4": 8.1, "LC-ωPBE-D3(BJ)": 19.3, "CCSD(T)": 35.8, "ωB97M-V in C-PCM": 16.0}, "energy_without_thermal_terms_by_ωB97M-V_kJ_per_mol": -46.9, "centre": "Si2", "centre's_charge": 1.66, "centre's_neighbours": [{"atoms": "Si2–Si5", "group": "SiH₃, which leaves", "length_ang": 2.345, "bond_order": 0.89, "charge": 0.28}, {"atoms": "Si2–F1", "group": "F", "length_ang": 1.643, "bond_order": 0.6, "charge": -0.6, "hydrogen_bonds_accepted": 0, "angle_from_the_leaving_atom": 121}, {"atoms": "Si2–F3", "group": "F", "length_ang": 1.71, "bond_order": 0.49, "charge": -0.65, "hydrogen_bonds_accepted": 0, "angle_from_the_leaving_atom": 90}, {"atoms": "Si2–F4", "group": "F", "length_ang": 1.704, "bond_order": 0.5, "charge": -0.65, "hydrogen_bonds_accepted": 0, "angle_from_the_leaving_atom": 94}, {"atoms": "Si2–O10", "group": "OH₂", "length_ang": 1.729, "bond_order": 0.58, "charge": -0.73, "hydrogen_bonds_accepted": 0, "angle_from_the_leaving_atom": 125}]}], "net_reaction": {"about": "That bond's reaction with the neutral reagent, between separate molecules in the continuum with no explicit water, each at 1 mol/L but for water, which is pure. Against eight measured equilibria, ωB97M-V's net reactions are 28 kJ/mol (109%) too favourable for the four in which HF replaces a borate's OH, and 6 (47%) off on average for the rest. Against the NBS tables (Wagman et al., J. Phys. Chem. Ref. Data 11, Suppl. 2, 1982), ωB97M-V in SMD hydrates a lone HF 14 kJ/mol (43%) too weakly, and a water 4 kJ/mol (16%) too strongly, which by itself makes the side with HF too high.", "smiles": "F + F[Si](F)(F)[SiH3] >> F[Si](F)(F)F + [SiH4]", "free_energy_at_25_C_kJ_per_mol": {"ωB97M-V": -131.4, "PBE0-D3(BJ)": -113.3, "r²SCAN-D4": -132.9, "LC-ωPBE-D3(BJ)": -116.1, "CCSD(T)": -133.4, "ωB97M-V in C-PCM": -133.7}, "energy_without_thermal_terms_by_ωB97M-V_kJ_per_mol": -126.6}, "other_saddles_or_held_points": {"about": "These are the structures' own B3LYP-D4 energies, with no thermal terms, above the reactants' complex. None is on the paths above.", "list": [{"between": ["an adduct", "an adduct"], "is_a_saddle": true, "energy_kJ_per_mol": 8.2, "changing_bonds_ang": ["Si–F 2.25", "F–H 1.19", "F–H 1.07", "O–H 1.17", "O–H 1.29"]}, {"between": ["intermediate 1", "an adduct"], "is_a_saddle": true, "energy_kJ_per_mol": 16.7, "changing_bonds_ang": ["Si–F 2.75", "Si–O 2.69", "F–H 1.41", "F–H 1.13", "O–H 1.22", "O–H 1.04"]}, {"between": ["intermediate 3", "an adduct"], "is_a_saddle": true, "energy_kJ_per_mol": 22.4, "changing_bonds_ang": ["Si–F 2.93"]}, {"between": ["the products' complex", "an intermediate with the bond broken and a new group on the centre"], "is_a_saddle": true, "energy_kJ_per_mol": 28.3, "changing_bonds_ang": ["Si–H 2.16", "O–H 1.05", "O–H 1.25", "O–H 1.17"]}, {"between": ["intermediate 2", "an intermediate with the bond broken and a new group on the centre"], "is_a_saddle": true, "energy_kJ_per_mol": 43.9, "changing_bonds_ang": ["Si–Si 3.41"]}, {"between": ["the products' complex", "an adduct"], "is_a_saddle": true, "energy_kJ_per_mol": 61.1, "changing_bonds_ang": ["Si–Si 3.36", "F–H 1.06", "O–H 1.31"]}]}, "starts_in_the_search": 7333, "series": ["Si–SiH₃, with F or SiH₃ on the centre, in which what changes is the number of SiH₃ groups on the centre", "Si–SiH₃, with H or F on the centre, in which what changes is the number of F groups on the centre", "Si–SiH₃, with OH or F on the centre, in which what changes is the number of F groups on the centre", "MF₃–M′H₃, in which what changes is the elements M and M′", "SiF₃ bound to a larger piece of Si or SiGe, in which what changes is the group that leaves", "SiF₃ bound to a substituted Si, in which what changes is the group that leaves", "SiF₃ bound to a dopant, in which what changes is the group that leaves", "SiF₃–SiH₃ with each etchant"], "structures_ang": {"the separate cluster": ["F 1.771 1.424 -0.032", "Si 0.214 1.066 0.100", "F -0.516 1.972 -1.004", "F -0.239 1.682 1.509", "Si -0.243 -1.211 -0.113", "H 0.232 -1.633 -1.451", "H 0.488 -1.914 0.967", "H -1.707 -1.386 0.023"], "the reactants' complex": ["F -2.731 -1.109 1.000", "Si -1.419 -0.151 0.933", "F -0.364 -1.006 1.795", "F -1.900 1.047 1.902", "Si -1.042 0.485 -1.264", "F 0.618 1.329 0.895", "F 2.600 0.195 0.607", "O 0.058 3.934 0.715", "O 2.079 -2.324 -0.261", "O -0.625 -2.501 -0.791", "H -1.206 1.958 -1.351", "H 0.309 0.099 -1.719", "H -2.069 -0.142 -2.134", "H 1.691 0.727 0.742", "H -0.548 3.991 -0.039", "H 0.279 2.976 0.775", "H 2.292 -1.410 0.033", "H 2.611 -2.460 -1.060", "H -0.976 -3.164 -0.178", "H 0.343 -2.473 -0.600"], "saddle 1": ["F -0.387 -2.172 -1.903", "Si -0.869 -1.244 -0.670", "F -2.162 -2.138 -0.208", "F -1.648 0.022 -1.293", "Si 0.509 -1.143 1.194", "F 0.922 2.278 -0.999", "F 0.928 -0.018 -1.386", "O -1.134 2.855 0.724", "O 3.126 -1.466 -1.955", "O -2.174 0.457 1.646", "H 0.865 0.252 1.529", "H -0.141 -1.794 2.358", "H 1.748 -1.899 0.874", "H 0.932 1.262 -1.176", "H -0.408 2.674 0.089", "H -1.798 3.339 0.210", "H 2.328 -0.929 -1.748", "H 3.179 -2.102 -1.226", "H -2.007 0.445 2.599", "H -1.808 1.320 1.340"], "intermediate 1": ["F 0.731 -1.397 -2.522", "Si -0.219 -1.093 -1.147", "F -0.607 0.398 -1.735", "F 1.140 -1.049 -0.210", "Si -1.546 -3.006 -1.434", "F 0.947 1.285 3.175", "F -1.164 -0.737 0.278", "O 2.514 1.250 0.824", "O -0.918 1.575 1.683", "O 0.461 2.742 -0.353", "H -1.162 -3.834 -2.607", "H -2.971 -2.604 -1.599", "H -1.465 -3.861 -0.218", "H -0.516 2.119 0.953", "H 2.123 1.259 1.720", "H 2.209 0.405 0.449", "H 0.122 1.397 2.562", "H -1.088 0.707 1.251", "H 0.136 2.147 -1.051", "H 1.276 2.297 -0.019"], "saddle 2": ["F 2.201 -0.039 -0.127", "Si 1.105 -1.321 -0.139", "F 1.928 -2.318 0.905", "F 1.881 -1.902 -1.533", "Si -0.878 -2.480 -0.659", "F 0.034 0.157 -1.612", "F 0.279 -0.494 1.144", "O -0.639 2.189 -0.640", "O -1.943 1.049 1.398", "O 1.743 2.605 0.489", "H -2.113 -1.734 -0.278", "H -1.013 -2.809 -2.107", "H -0.970 -3.791 0.059", "H 1.710 2.751 1.447", "H -1.238 1.897 0.104", "H 0.201 2.491 -0.187", "H -2.742 0.571 1.127", "H -1.230 0.374 1.393", "H 1.986 1.662 0.381", "H -0.302 1.141 -1.164"], "intermediate 2": ["F -2.790 1.055 0.321", "Si -1.501 0.152 -0.356", "F -0.159 -0.822 -0.931", "F -2.587 -0.815 -1.254", "Si -1.131 1.727 -2.113", "F -1.629 -0.959 0.970", "F -0.354 1.084 0.662", "O 1.728 0.028 1.642", "O 2.489 -0.725 -0.677", "O 0.403 -2.027 2.343", "H 0.316 1.925 -2.458", "H -1.767 1.387 -3.430", "H -1.622 3.116 -1.823", "H 0.170 -2.088 3.283", "H 0.924 0.547 1.313", "H 1.300 -0.832 2.022", "H 2.897 -0.027 -1.213", "H 1.541 -0.750 -0.949", "H -0.416 -1.722 1.882", "H 2.188 -0.256 0.766"], "saddle 3": ["F -1.917 -2.034 1.339", "Si -1.802 -0.825 0.203", "F -3.405 -0.489 0.071", "F -1.258 0.331 -0.883", "Si 1.084 -1.976 0.785", "F -1.707 -1.964 -1.005", "F -1.475 0.266 1.448", "O 0.090 2.478 1.329", "O 1.616 1.037 -0.130", "O 0.708 1.289 -2.523", "H 2.588 -2.074 0.560", "H 1.061 -2.228 2.279", "H 0.692 -3.343 0.274", "H 1.128 0.703 -3.172", "H -0.613 1.799 1.421", "H -0.322 3.215 0.852", "H 1.049 1.691 0.434", "H 1.261 0.094 0.113", "H -0.133 0.854 -2.283", "H 1.353 1.176 -1.111"], "the products' complex": ["F -2.174 -1.489 -2.479", "Si -1.091 -0.361 -1.847", "F 0.003 0.732 -1.099", "F -2.375 0.566 -1.267", "Si -0.259 2.060 1.976", "F -0.996 0.474 -3.298", "F 0.204 -1.376 -2.207", "O -1.188 -1.301 -0.182", "O 2.470 -0.011 -0.264", "O 1.043 -1.972 0.968", "H -0.790 3.000 0.961", "H -0.385 2.681 3.320", "H -1.037 0.799 1.958", "H -0.314 -1.582 0.256", "H -1.706 -0.833 0.492", "H 1.171 1.779 1.711", "H 1.684 -1.323 0.577", "H 2.763 0.661 0.370", "H 1.350 -2.846 0.682", "H 1.627 0.339 -0.628"], "intermediate 3": ["F -0.348 2.946 -1.099", "Si -0.506 1.321 -1.291", "F -2.028 1.357 -0.513", "F 1.070 1.221 -1.930", "Si -1.506 0.407 -3.205", "F 0.351 -1.583 3.625", "F 2.398 -1.767 2.632", "O 2.404 -0.496 0.346", "O -1.305 -0.321 2.044", "O 0.066 0.400 0.056", "H -1.975 -0.975 -2.902", "H -0.599 0.326 -4.381", "H -2.703 1.197 -3.602", "H 1.045 0.052 0.151", "H 3.054 0.221 0.404", "H 1.379 -1.680 3.136", "H -0.707 -0.824 2.661", "H 2.444 -0.969 1.221", "H -0.532 0.110 0.860", "H -2.004 -0.943 1.788"]}, "run_times": ["search by a learned potential (OrbMol-v2) plus a model of solvation, 2 runs (12 to 20 atoms): 333 to 937 s each on 16 vCPUs (AMD EPYC, Intel Xeon).", "convergence of saddles, with the descents to their ends, by B3LYP-D4 in C-PCM water, in PySCF, 16 runs (20 atoms): 60 to 1,488 s each on 8 vCPUs (AMD EPYC, Intel Xeon).", "relaxation of the lowest candidates by B3LYP-D4 in C-PCM water, in PySCF, 5 runs (20 atoms): 213 to 466 s each on 8 vCPUs (AMD EPYC, Intel Xeon).", "vibrations by B3LYP-D4 in C-PCM water, in PySCF, 8 runs (20 atoms): 293 to 430 s each on 16 vCPUs (AMD EPYC, Intel Xeon).", "search by a learned potential (OrbMol-v2) plus a model of solvation, 4 runs (2 to 8 atoms): 11 to 22 s each on 4 vCPUs (AMD EPYC, Intel Xeon).", "relaxation of the lowest candidates by B3LYP-D4 in C-PCM water, in PySCF, 5 runs (2 to 12 atoms): 12 to 105 s each on 4 vCPUs (AMD EPYC, Intel Xeon).", "vibrations by B3LYP-D4 in C-PCM water, in PySCF, 5 runs (2 to 12 atoms): 7 to 189 s each on 4 vCPUs (AMD EPYC, Intel Xeon).", "def2-TZVPD single points in PySCF, in four functionals in SMD water, and in ωB97M-V also in C-PCM and a vacuum, 13 runs (2 to 20 atoms): 11 to 561 s each on 4 vCPUs (AMD EPYC, Intel Xeon)."]}